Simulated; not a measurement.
{"formula": "Ta2Ru3Ge", "space_group": "P4/mmm", "property": "plasma frequency and Fermi velocity", "method": {"name": "r²SCAN", "program": "The DFT code and BoltzTraP2 26.3.1", "known_error": "In our tests on 28 metals, its plasma frequencies missed the measured ones by 13% in the median and were mostly too high, most of all in the magnets Fe and FeSn, at 1.7 and 2.6 times the measured."}, "notes": ["The sums over the Fermi surface are at 300 K, without spin–orbit coupling. The plasma frequency is Drude's, unscreened. All electrons are taken to have one mean free path λ, which isn't calculated. Correlations that make electrons heavier are left out.", "These are the figures of the magnetic order that is given, and can change much with that order."], "caution": "Some of these results are doubtful; see the notes after them.", "structure": {"cell": {"a": 3.031, "c": 9.783}, "sites": [["Ta", "2g", 0, 0, 0.1728], ["Ru", "1c", 0.5, 0.5, 0], ["Ru", "2h", 0.5, 0.5, 0.3495], ["Ge", "1b", 0, 0, 0.5]], "relaxed_in": "r²SCAN", "starting_structure": "a calculated one from the Alexandria database"}, "values": {"plasma_frequency_eV": 4.54, "rms_fermi_velocity_1e5_m_per_s": 4.41, "resistivity_times_mean_free_path_1e-16_ohm_m2": 11.8, "lowest_plasma_frequency_eV": 2.18, "highest_plasma_frequency_eV": 5.34, "resistivity_times_mean_free_path_along_best_axis_1e-16_ohm_m2": 8.94, "resistivity_times_mean_free_path_along_worst_axis_1e-16_ohm_m2": 33.2}, "ground_state": {"method": "r²SCAN", "program": "dft", "energy_above_hull_meV_per_atom": 110, "magnetic_order": "antiferromagnetic"}, "notes_on_the_results": {"notes": ["The plasma frequency is 5.34 eV in the ab plane and 2.18 along c, with a root mean square of 4.54. On their own k-mesh, these sums have 0.61 states per eV and atom at the Fermi level.", "The resistivity times λ is 8.94 × 10⁻¹⁶ Ω m² in the ab plane and 33.2 along c, with a harmonic mean of 11.8.", "A check of the slopes at some points suggests that the interpolation makes the plasma frequency about 4% too low.", "The remaining notes are on the crystal's structure and ground state.", "Only some starts reach its moments, and DFT often gives such a metal moments that the real one lacks, so this one's may not be real."]}, "run_times": {"this_property": ["r²SCAN single point with band energies, 37 runs (12 atoms, 512 k-points, spin-polarised): from 32 s (bands at 523 k-points) to 2.6 min (bands at 320 k-points) on 16 vCPUs, summing to 37 min.", "BoltzTraP2, band interpolation and Boltzmann transport, 4 runs (12 atoms, 20 bands): from 7 s (84 irreducible k-points) to 19 s (1,338 irreducible k-points) on 4 vCPUs (AMD EPYC), summing to 44 s.", "BoltzTraP2, band interpolation and Boltzmann transport, 2 runs (12 atoms, 20 bands): 41 s (3,564 irreducible k-points) and 5.5 min (9,951 irreducible k-points) on 32 vCPUs.", "Together these used 13 vCPU-hours."]}}